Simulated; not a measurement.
{"formula": "BiSnTaO6", "space_group": "P-31c", "property": "orbital make-up of the electronic states", "method": {"name": "r²SCAN, with Löwdin's projections of the states", "program": "our DFT code", "known_error": "In our tests on 61 crystals, our DFT code and VASP agreed within 0.05 eV on a centre and 1 point on a share nine times in ten, but another choice of orbitals often changes a share by 10 to 60% of itself, and typically moves a centre by 0.1 eV, or by 0.3 for an early metal's d and 0.7 for a metal's p."}, "notes": ["Our DFT code projects the states on free atoms' orbitals, made orthogonal by Löwdin's method, and our own script averages over energy, so counts and shares are approximate.", "A shell's centre is the mean energy of the middle 80% of its filled states, over all its element's atoms, and its marks are the means around their 10% and 90% points. Its count includes its share of the bonds, so a formally empty shell has one too.", "What a shell has below the lowest energy that is counted, as in the 2s bands of N, O and F, is left out, so its count can be short.", "Energies are from the valence-band top, and states are counted down to −12 eV, or −17 for Bi 6s and Sn 5s. A shell may have gaps between its marks, so its centre is a mean and needn't be a level. Weight in a distant band can pull a mark far out, and the centre too.", "The shares of the highest filled and the lowest empty state are means over any states that are degenerate with them. Those within 0.3 eV can differ, since a flatter band nearby can outweigh that state.", "The rest of the states lies in shells that aren't named, such as most elements' outer s, or in no orbital, as between the atoms. Most metals' empty p shells aren't projected on, so their neighbours' counts and shares take in part of that weight.", "These states are calculated without spin–orbit coupling, which would split Bi 6p, Sn 5p and Ta 5d.", "The remaining notes are on the crystal's structure and ground state.", "With spin–orbit coupling a gap in r²SCAN is usually too narrow, so it needn't be nearer the real one than the gap without."], "values": {"filled_shells": {"Bi 6s": {"electrons_per_atom": 1.8, "centre_eV": -8.52, "lower_mark_eV": -10.0, "upper_mark_eV": -1.0}, "Bi 6p": {"electrons_per_atom": 1.2, "centre_eV": -4.32, "lower_mark_eV": -5.8, "upper_mark_eV": -2.5}, "Sn 5s": {"electrons_per_atom": 0.6, "centre_eV": -6.99, "lower_mark_eV": -7.5, "upper_mark_eV": -4.4}, "Sn 5p": {"electrons_per_atom": 0.8, "centre_eV": -4.65, "lower_mark_eV": -5.7, "upper_mark_eV": -2.6}, "Ta 5d": {"electrons_per_atom": 2.3, "centre_eV": -4.37, "lower_mark_eV": -6.2, "upper_mark_eV": -2.4}, "O 2p": {"electrons_per_atom": 5.0, "centre_eV": -3.08, "lower_mark_eV": -5.7, "upper_mark_eV": -1.4}}, "shares_within_0.3_eV_of_the_valence_band_top_percent": {"O 2p": 78, "Bi 6s": 17, "Sn 5p": 1, "Bi 6p": 1, "Ta 5d": 1, "the rest": 3}, "shares_within_0.3_eV_of_the_conduction_band_bottom_percent": {"Ta 5d": 36, "Sn 5s": 21, "Bi 6p": 20, "O 2p": 6, "the rest": 16}, "shares_of_the_highest_filled_state_percent": {"O 2p": 80, "Bi 6s": 17, "Sn 5p": 1, "the rest": 3}, "shares_of_the_lowest_empty_state_percent": {"Ta 5d": 34, "Bi 6p": 23, "Sn 5s": 22, "O 2p": 3, "the rest": 18}}, "structure": {"cell": {"a": 5.369, "c": 9.865}, "sites": [["Bi", "2b", 0, 0, 0], ["Sn", "2c", "1/3", "2/3", 0.25], ["Ta", "2d", "2/3", "1/3", 0.25], ["O", "12i", 0.0097, 0.3707, 0.6392]], "relaxed_in": "r²SCAN", "starting_structure": "a calculated one from the Alexandria database"}, "ground_state": {"method": "r²SCAN", "program": "our DFT code", "energy_above_hull_meV_per_atom": 87, "magnetic_order": "none"}, "notes_on_the_results": {"notes": ["The remaining notes are on the crystal's structure and ground state.", "Without spin–orbit coupling, a wide gap in r²SCAN of an oxide of Bi is typically within about 10% of the measured edge of absorption."]}, "run_times": {"this_property": ["Our DFT code, r²SCAN single point with density of states (18 atoms, 108 k-points, 864-point k-mesh for the density of states): 14 s on 16 vCPUs (AMD EPYC)."]}}